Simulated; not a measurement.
{"formula": "AgCuInGaTe4", "space_group": "I-4", "property": "lattice thermal conductivity", "of": {"temperature_K": 300}, "method": {"name": "the phonons' Boltzmann equation with three-phonon, four-phonon and isotope scattering, and wave-like tunnelling between branches, on forces from r²SCAN+rVV10", "program": "The DFT code, phono3py 4.13 and FourPhonon 1.3, with our own scripts for the force constants", "known_error": "In our test of r²SCAN near 300 K on 44 crystals that are bonded in three dimensions, it lay typically 13% above single crystals' measured values and 50% above polycrystals', and one in ten was off by a factor of 2."}, "notes": ["Ag and Cu are ordered here on sites with like surroundings, over which a real sample may mix them at random. The conductivity is the ordered model's. Scattering by disorder is left out, so the disordered alloy's may be several times lower, above all where it mixes unlike masses.", "The conductivity is a mean over directions, for the perfect lattice as it is at 0 K, whether or not that survives to this temperature.", "The force constants were fitted to the forces in 178 randomly displaced supercells, with Born charges found by perturbation theory with r²SCAN.", "The strongest bonds set the cubic forces' share, which says little of a loosely held atom.", "The carriers' medians are weighted by the heat that each mode carries, and that of the free path needn't be the product of the other two. These medians follow whichever modes still carry the heat, so more scattering can raise them.", "Branches are counted from the lowest at each wavevector.", "The phonons' mesh has 1,210 wavevectors, and a listed mode's share of the heat is that of all its equivalent wavevectors together. The modes nearest Γ also stand for the longer waves that the mesh misses, so their shares, and those of the lowest frequencies, depend on the mesh. The four-phonon rates are sampled at random, so the lifetime and share of a mode that is scattered mostly that way can be far off.", "Tunnelling between branches is in the conductivity, and is left out of the shares of the heat and of the medians.", "The grains' walls are taken to scatter every phonon. The values by axis within one grain have the bulk crystal's tunnelling.", "Wavevectors q are in the reciprocal axes of the conventional cell.", "The values leave out spin–orbit coupling.", "The remaining notes are on the crystal's structure and ground state.", "r²SCAN+rVV10 puts Cu's and Ag's filled d levels too high, so such a compound's gap is typically 0.6 to 1.1 eV too narrow, and can close.", "With spin–orbit coupling a gap in r²SCAN+rVV10 is usually too narrow, so it needn't be nearer the real one than the gap without."], "caution": "Some of these results are doubtful; see the notes after them.", "values": {"conductivity_W_per_m_K": 3.6, "conductivity_by_axis_W_per_m_K": {"a": 3.7, "b": 3.7, "c": 3.3}, "isotopically_pure_conductivity_W_per_m_K": 3.6, "conductivity_in_100_nm_grains_W_per_m_K": 1.7, "conductivity_by_axis_within_one_100_nm_grain_W_per_m_K": {"a": 1.8, "b": 1.8, "c": 1.6}, "frequency_below_which_heat_is_carried_in_100_nm_grains_cm-1": {"50%": 34, "90%": 82}, "percent_of_heat_by_the_lowest_three_branches_in_100_nm_grains": 57, "lattice_thermal_diffusivity_mm2_per_s": 2.7, "isochoric_heat_capacity_MJ_per_m3_K": 1.34, "heat_carriers": {"median_free_path_nm": 130, "median_speed_km_per_s": 1.7, "median_lifetime_ps": 61, "percent_of_heat_capacity_that_carries_half_the_heat": 0.43}, "frequency_below_which_heat_is_carried_cm-1": {"50%": 23, "90%": 61}, "percent_of_heat_by_frequency_cm-1": {"0 to 10": 7, "10 to 20": 37, "20 to 30": 22, "30 to 40": 12, "40 to 50": 7, "50 to 60": 5, "60 to 70": 3, "70 to 80": 2, "80 to 90": 2, "over 90": 3}, "percent_of_heat_by_branch": {"1": 32, "2": 27, "3": 19, "4": 2, "5": 5, "6": 3, "7 to 24": 12}, "modes_that_carry_the_most_heat": [{"branch": 3, "at": "q = (1/11, 0, 0)", "equivalent_wavevectors": 4, "frequency_cm-1": 16, "speed_km_per_s": 3.3, "lifetime_ps": 160, "percent_of_heat": 5.1}, {"branch": 1, "at": "q = (1/11, 0, 0)", "equivalent_wavevectors": 4, "frequency_cm-1": 10, "speed_km_per_s": 2.0, "lifetime_ps": 420, "percent_of_heat": 5.0}, {"branch": 2, "at": "q = (1/11, 0, 0)", "equivalent_wavevectors": 4, "frequency_cm-1": 10, "speed_km_per_s": 1.9, "lifetime_ps": 340, "percent_of_heat": 3.8}, {"branch": 3, "at": "q = (0, 0, 1/5)", "equivalent_wavevectors": 2, "frequency_cm-1": 18, "speed_km_per_s": 3.2, "lifetime_ps": 200, "percent_of_heat": 3.5}, {"branch": 2, "at": "q = (1/11, 0, 1/5)", "equivalent_wavevectors": 8, "frequency_cm-1": 16, "speed_km_per_s": 2.0, "lifetime_ps": 150, "percent_of_heat": 3.3}, {"branch": 3, "at": "q = (1/11, 0, 1/5)", "equivalent_wavevectors": 8, "frequency_cm-1": 26, "speed_km_per_s": 3.4, "lifetime_ps": 52, "percent_of_heat": 3.2}, {"branch": 1, "at": "q = (1/11, 0, 1/5)", "equivalent_wavevectors": 8, "frequency_cm-1": 10, "speed_km_per_s": 1.4, "lifetime_ps": 320, "percent_of_heat": 3.1}, {"branch": 3, "at": "q = (1/11, 1/11, 0)", "equivalent_wavevectors": 4, "frequency_cm-1": 25, "speed_km_per_s": 3.5, "lifetime_ps": 83, "percent_of_heat": 2.5}], "heat_capacity_weighted_anharmonic_linewidth_percent_of_frequency": 2.0, "cubic_forces_at_classical_thermal_displacements_percent_of_harmonic": 22, "four_phonon_percent_of_heat_carrying_phonons_scattering": 21, "tunnelling_percent_of_conductivity": 2}, "structure": {"cell": {"a": 6.256, "c": 12.25}, "sites": [["Ag", "2a", 0, 0, 0], ["Cu", "2c", 0, 0.5, 0.25], ["In", "2d", 0, 0.5, 0.75], ["Ga", "2b", 0, 0, 0.5], ["Te", "8g", 0.2241, 0.2581, 0.3744]], "relaxed_in": "r²SCAN+rVV10", "starting_structure": "a calculated one from the Materials Project"}, "ground_state": {"method": "r²SCAN+rVV10", "program": "dft", "energy_above_hull_meV_per_atom": 5, "magnetic_order": "none"}, "notes_on_the_results": {"notes": ["The conductivity would be 28% higher without four-phonon scattering, and 1% lower in the relaxation-time approximation.", "Our own correction for the longest sound waves, which phono3py's mesh samples poorly, gives 16% of the conductivity.", "Tunnelling isn't calculated again for the mean values without four-phonon scattering, with one isotope of each element and in grains, but is held at 0.08 W/(m K).", "By the fitted force constants, the lowest optical mode at Γ is 37 cm⁻¹, moving the atoms mostly perpendicular to c, with 44% of its kinetic energy on Te, 33% on Ag and 13% on In; and the lowest mode of the waves that double the cell, at q = (1/2, 1/2, 0), is 30 cm⁻¹, moving the atoms mostly perpendicular to c, with 49% of its kinetic energy on Te and 40% on Ag. Under 40 cm⁻¹ the fit can be off by tens of cm⁻¹, and can hide a weak instability.", "A separate calculation of its harmonic spectrum, by frozen waves, found no imaginary mode at its own wavevectors."]}, "run_times": {"this_property": ["Drawing of randomly displaced supercells: 2 s on 4 vCPUs (AMD EPYC).", "r²SCAN+rVV10 single point, 162 runs: from 9 s (32 atoms, 2×2×2 k-mesh) to 34 s (40 atoms, 9 k-points) on 16 vCPUs (AMD EPYC), summing to 43 min.", "r²SCAN+rVV10 single point, 20 runs (24 atoms, 9 k-points): 25 to 37 s each on 4 vCPUs (AMD EPYC), summing to 11 min.", "r²SCAN DFPT permittivity and Born charges with their ground state (8 atoms, 144 k-points, further k-points of its own for the field's response): 2.1 min on 16 vCPUs (AMD EPYC).", "phono3py and FourPhonon, phonon Boltzmann transport with three-phonon scattering and randomly sampled four-phonon processes, after a fit of force constants to given forces (8 atoms, 1,210 three-phonon q-points): 2.4 min on 16 vCPUs (Intel Xeon).", "Together these used 13 vCPU-hours."]}}